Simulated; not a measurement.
{"series": "dissociative adsorption, as the crystal changes (reaction: Si₂Cl₆(g) → Si₂Cl₅* + Cl*; face: (111)-2×2 with adatoms; cover of the other sites: none; site: an adatom and the nearest rest atom)", "what_changes": "the crystal", "about": "These values are gathered from the members' own records, and the series may have further members that aren't given here. A pair of members is compared in the methods that have both. The methods disagree on it if two put it in opposite orders, each by more than any stated margin, and it's otherwise too close to tell if one is within that margin. Signs are counted likewise. A percentage is null where the mean size is within the margin. Agreement between methods doesn't show that they're right.", "quantities": [{"quantity": "the adsorption energy, in eV", "methods_and_checks": ["Plane-wave PAW DFT on slabs in the DFT code, with no zero-point terms. A learned potential proposed the structures, r²SCAN+rVV10 converged them, and any other method is a single point on those. This sort of step missed our check against measurements. Against 3 measured activation energies of hydrides' and HCl's sticking on Si(001) and Ge(001), with zero-point terms added and the lowest of our mechanisms for each, r²SCAN+rVV10 was off by 0.33 eV on average (98% of their mean size), and too low in each. On the same structures the error was 0.26 eV (77%) in HSE06-D3(BJ), 0.21 eV (62%) in rev-vdW-DF2, 0.19 eV (57%) in RPBE. An apparent activation energy of sticking is only a rough measure of the saddle's energy from the gas. RPBE has no dispersion term, so can put a state that dispersion binds, as it does a large adsorbed molecule, far too high. The methods' agreement is therefore also counted without it."], "members": [{"member": "Ge, at an adatom and the nearest rest atom (bare Ge and bare Ge)", "note": "Its own record lists a doubt. Its reaction energy is for the product in which Si₂Cl₅ goes to the Ge rest atom and Cl to the Ge adatom, and its other values are for a path on which Si₂Cl₅ goes to the Ge adatom and Cl to the Ge rest atom.", "r²SCAN+rVV10": -0.51, "HSE06-D3(BJ)": -0.73, "rev-vdW-DF2": -0.47, "RPBE": 0.27}, {"member": "Si, at an adatom and the nearest rest atom (bare Si and bare Si)", "r²SCAN+rVV10": -0.51, "HSE06-D3(BJ)": -0.72, "rev-vdW-DF2": -0.52, "RPBE": 0.24}], "agreement": {"margin": 0.03, "all methods but RPBE": {"on_each_member's_sign": {"agree": 2, "disagree": 0}, "on_each_pair's_order": {"agree": 0, "disagree": 0, "too_close_to_tell": 1}}, "all methods": {"on_each_member's_sign": {"agree": 0, "disagree": 2}, "on_each_pair's_order": {"agree": 0, "disagree": 0, "too_close_to_tell": 1}}, "HSE06-D3(BJ) against r²SCAN+rVV10": {"on_each_member's_sign": {"agree": 2, "disagree": 0}, "on_each_pair's_order": {"agree": 0, "disagree": 0, "too_close_to_tell": 1}, "mean_difference": -0.215, "mean_absolute_difference_as_percent_of_the_mean_size": 42.2, "mean_absolute_difference_in_changes_between_members_as_percent_of_their_mean_size": null}, "rev-vdW-DF2 against r²SCAN+rVV10": {"on_each_member's_sign": {"agree": 2, "disagree": 0}, "on_each_pair's_order": {"agree": 0, "disagree": 0, "too_close_to_tell": 1}, "mean_difference": 0.015, "mean_absolute_difference_as_percent_of_the_mean_size": 4.9, "mean_absolute_difference_in_changes_between_members_as_percent_of_their_mean_size": null}, "RPBE against r²SCAN+rVV10": {"on_each_member's_sign": {"agree": 0, "disagree": 2}, "on_each_pair's_order": {"agree": 0, "disagree": 0, "too_close_to_tell": 1}, "mean_difference": 0.765, "mean_absolute_difference_as_percent_of_the_mean_size": 150.0, "mean_absolute_difference_in_changes_between_members_as_percent_of_their_mean_size": null}}}, {"quantity": "the reaction energy, in eV", "methods_and_checks": ["Plane-wave PAW DFT on slabs in the DFT code, with no zero-point terms. A learned potential proposed the structures, r²SCAN+rVV10 converged them, and any other method is a single point on those. This sort of step missed our check against measurements. Against 3 measured activation energies of hydrides' and HCl's sticking on Si(001) and Ge(001), with zero-point terms added and the lowest of our mechanisms for each, r²SCAN+rVV10 was off by 0.33 eV on average (98% of their mean size), and too low in each. On the same structures the error was 0.26 eV (77%) in HSE06-D3(BJ), 0.21 eV (62%) in rev-vdW-DF2, 0.19 eV (57%) in RPBE. An apparent activation energy of sticking is only a rough measure of the saddle's energy from the gas. RPBE has no dispersion term, so can put a state that dispersion binds, as it does a large adsorbed molecule, far too high. The methods' agreement is therefore also counted without it."], "members": [{"member": "Ge, at an adatom and the nearest rest atom (bare Ge and bare Ge)", "note": "Its own record lists a doubt. In RPBE another of its products lies lower. Its reaction energy is for the product in which Si₂Cl₅ goes to the Ge rest atom and Cl to the Ge adatom, and its other values are for a path on which Si₂Cl₅ goes to the Ge adatom and Cl to the Ge rest atom.", "r²SCAN+rVV10": -1.36, "HSE06-D3(BJ)": -1.79, "rev-vdW-DF2": -1.12, "RPBE": -0.02}, {"member": "Si, at an adatom and the nearest rest atom (bare Si and bare Si)", "r²SCAN+rVV10": -2.43, "HSE06-D3(BJ)": -2.91, "rev-vdW-DF2": -2.31, "RPBE": -1.08}], "agreement": {"margin": 0.03, "all methods but RPBE": {"on_each_member's_sign": {"agree": 2, "disagree": 0}, "on_each_pair's_order": {"agree": 1, "disagree": 0}}, "all methods": {"on_each_member's_sign": {"agree": 1, "disagree": 0, "too_close_to_tell": 1}, "on_each_pair's_order": {"agree": 1, "disagree": 0}}, "HSE06-D3(BJ) against r²SCAN+rVV10": {"on_each_member's_sign": {"agree": 2, "disagree": 0}, "on_each_pair's_order": {"agree": 1, "disagree": 0}, "mean_difference": -0.455, "mean_absolute_difference_as_percent_of_the_mean_size": 24.0, "mean_absolute_difference_in_changes_between_members_as_percent_of_their_mean_size": 4.7}, "rev-vdW-DF2 against r²SCAN+rVV10": {"on_each_member's_sign": {"agree": 2, "disagree": 0}, "on_each_pair's_order": {"agree": 1, "disagree": 0}, "mean_difference": 0.18, "mean_absolute_difference_as_percent_of_the_mean_size": 9.5, "mean_absolute_difference_in_changes_between_members_as_percent_of_their_mean_size": 11.2}, "RPBE against r²SCAN+rVV10": {"on_each_member's_sign": {"agree": 1, "disagree": 0, "too_close_to_tell": 1}, "on_each_pair's_order": {"agree": 1, "disagree": 0}, "mean_difference": 1.35, "mean_absolute_difference_as_percent_of_the_mean_size": 71.0, "mean_absolute_difference_in_changes_between_members_as_percent_of_their_mean_size": 0.9}}}]}